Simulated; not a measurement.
{"formula": "Ta4PtC2", "space_group": "Cmcm", "property": "electric field gradients and quadrupole couplings", "method": {"name": "r²SCAN", "program": "dft", "known_error": "These runs use's own PAW data, which differ from the ground state's."}, "notes": ["The gradients are for atoms at rest. Vzz is the tensor's principal value of largest size. A coupling is the size of eQVzz/h, for the isotope's tabulated quadrupole moment Q (Stone, IAEA, INDC(NDS)-0833, 2021). A site's number counts its element's sites in the structure's order.", "Spin–orbit coupling is left out, which can move the gradients at and beside Ta and Pt. In our tests it moved some heavy elements' by next to nothing, and Bi's in Bi₂Se₃ by over half.", "We haven't compared a gradient at Pt with measurement, so the known error doesn't cover it."], "caution": "Some of these results are doubtful; see the notes after them.", "structure": {"cell": {"a": 3.228, "b": 10.763, "c": 11.298}, "sites": [["Ta", "4a", 0, 0, 0], ["Ta", "4c", 0, 0.4145, 0.25], ["Ta", "8f", 0, 0.2605, 0.6046], ["Pt", "4c", 0, 0.1093, 0.25], ["C", "8f", 0, 0.3673, 0.0612]], "relaxed_in": "r²SCAN", "starting_structure": "a calculated one from the Alexandria database"}, "values": {"sites": {"Ta1": {"Vzz_1e21_V_per_m2": 24.1, "asymmetry": 0.2, "isotope": "181Ta", "quadrupole_coupling_size_MHz": 1847, "highest_NQR_line_MHz": 394}, "Ta2": {"Vzz_1e21_V_per_m2": -12.4, "asymmetry": 0.56, "isotope": "181Ta", "quadrupole_coupling_size_MHz": 948, "highest_NQR_line_MHz": 196}, "Ta3": {"Vzz_1e21_V_per_m2": -10.1, "asymmetry": 0.91, "isotope": "181Ta", "quadrupole_coupling_size_MHz": 775, "highest_NQR_line_MHz": 151}, "Pt": {"Vzz_1e21_V_per_m2": 25.2, "asymmetry": 0.45, "Vzz_axis": "along a"}, "C": {"Vzz_1e21_V_per_m2": -0.3, "asymmetry": 0.33}}}, "ground_state": {"method": "r²SCAN", "program": "dft", "energy_above_hull_meV_per_atom": 51, "magnetic_order": "none"}, "notes_on_the_results": {"notes": ["By Löwdin's projections in the DFT code, Pt's d orbitals hold 8.82 electrons, and dxy + dx²−y² − (dxz + dyz)/2 − dz² is −0.02, with z along the axis of Vzz. These counts move charge from anions to cations, so they compare only between sites with like neighbours, and to about 0.03 electron. A positive imbalance makes Vzz more positive, but uneven p orbitals, which aren't counted, often outweigh it.", "The gradient at Pt is what is left of large parts that cancel.", "At Ta1, Ta2, Ta3 and C, a coarser mesh of k-points may change the gradient by up to a quarter, or by 0.04 × 10²¹ V/m² where it is small.", "Where the asymmetry is near 1, Vzz's sign and axis say little."]}, "run_times": {"this_property": ["r²SCAN single point with electric field gradients (14 atoms, 960 k-points): 5.6 min on 4 vCPUs (Intel Xeon).", "r²SCAN single point with electric field gradients on a coarser k-mesh as a check (14 atoms, 450 k-points): 1.9 min on 4 vCPUs (Intel Xeon).", "r²SCAN single point (14 atoms, 450 k-points): 15 s on 16 vCPUs (AMD EPYC).", "Together these used 34 vCPU-minutes."]}}